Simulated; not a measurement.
{"formula": "Zr4Ru2In5", "space_group": "P2/m", "property": "orbital make-up of the electronic states", "method": {"name": "r²SCAN, with Löwdin's projections of the states", "program": "our DFT code", "known_error": "In our tests on 61 crystals, our DFT code and VASP agreed within 0.05 eV on a centre and 1 point on a share nine times in ten, but another choice of orbitals often changes a share by 10 to 60% of itself, and typically moves a centre by 0.1 eV, or by 0.3 for an early metal's d and 0.7 for a metal's p."}, "notes": ["Our DFT code projects the states on free atoms' orbitals, made orthogonal by Löwdin's method, and our own script averages over energy, so counts and shares are approximate.", "A shell's centre is the mean energy of the middle 80% of its filled states, over all its element's atoms, and its marks are the means around their 10% and 90% points. Its count includes its share of the bonds, so a formally empty shell has one too.", "Energies are from the Fermi level, and states are counted down to −12 eV, or −17 for Zr 4d, In 5s and In 5p. A shell may have gaps between its marks, so its centre is a mean and needn't be a level. Weight in a distant band can pull a mark far out, and the centre too.", "Densities of states are of both spins, and are converged to about 5%, except beside narrow peaks and in dips. Those at the Fermi level are averaged over about 0.1 eV, so beside a steep edge they take in its tail.", "The rest of the states lies in shells that aren't named, such as most elements' outer s, or in no orbital, as between the atoms. Most metals' empty p shells aren't projected on, so their neighbours' counts and shares take in part of that weight.", "These states are calculated without spin–orbit coupling, which would split In 5p."], "values": {"filled_shells": {"Zr 4d": {"electrons_per_atom": 3.0, "centre_eV": -2.12, "lower_mark_eV": -4.7, "upper_mark_eV": -0.4}, "Ru 4d": {"electrons_per_atom": 7.3, "centre_eV": -2.51, "lower_mark_eV": -3.9, "upper_mark_eV": -1.1}, "In 5s": {"electrons_per_atom": 1.1, "centre_eV": -5.77, "lower_mark_eV": -8.2, "upper_mark_eV": -2.1}, "In 5p": {"electrons_per_atom": 2.1, "centre_eV": -2.77, "lower_mark_eV": -6.6, "upper_mark_eV": -0.5}}, "states_at_the_fermi_level_per_eV_per_atom": 0.56, "mean_states_per_eV_per_atom_in_ranges_from_the_fermi_level": {"−1.5 to 0 eV": 0.7, "−0.3 to 0 eV": 0.6, "0 to 0.3 eV": 0.45, "0 to 1.5 eV": 0.51}, "shares_at_the_fermi_level_percent": {"Zr 4d": 49, "In 5p": 29, "Ru 4d": 15, "In 5s": 3, "the rest": 5}, "states_at_the_fermi_level_per_eV_per_atom_of_its_element": {"Zr 4d": 0.75, "Ru 4d": 0.45, "In 5s": 0.033, "In 5p": 0.36}}, "structure": {"cell": {"a": 7.627, "b": 3.271, "c": 9.381, "beta": 94.06}, "sites": [["Zr", "2m", 0.2913, 0, 0.5605], ["Zr", "2m", 0.316, 0, 0.1469], ["Ru", "2n", 0.4177, 0.5, 0.3576], ["In", "1b", 0, 0.5, 0], ["In", "2n", 0.0382, 0.5, 0.3297], ["In", "2n", 0.3387, 0.5, 0.8579]], "relaxed_in": "r²SCAN", "starting_structure": "a calculated one, made by putting other elements into a structure from the Materials Project or the Crystallography Open Database and relaxing it with the learned potential PET-OMat"}, "ground_state": {"method": "r²SCAN", "program": "our DFT code", "energy_above_hull_meV_per_atom": 23, "magnetic_order": "none"}, "notes_on_the_results": {"notes": ["Within 1.5 eV of the Fermi level the density of states, per eV and atom and averaged over about 0.1 eV, is highest (0.81) at −1.25 eV. Within 1.5 eV of the Fermi level it is lowest (0.26) at +0.35 eV."]}, "run_times": {"this_property": ["Our DFT code, r²SCAN single point with density of states (11 atoms, 220 k-points, 1,260-point k-mesh for the density of states): 42 s on 16 vCPUs (AMD EPYC)."]}}